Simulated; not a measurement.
{"formula": "Ba2ZnBi2", "space_group": "Ibam", "property": "point defect", "of": {"defect": "Ba on Zn's site"}, "method": {"name": "DD-RSH-CAM supercell at one k-point, with the atoms held where r²SCAN+rVV10 left them after a search in PBEsol, and corrected for its size", "program": "VASP 6.6.1, with our DFT code for the band gap and the permittivities, and pydefect 0.10.1 for the correction"}, "notes": ["Charges from +2 to −2 were calculated, in a supercell of 50 atoms whose images lie 13.4 Å apart. There, at one mean-value k-point, away from Γ, VASP relaxed 13 defect structures with PBEsol, and then, with r²SCAN+rVV10, the best at each charge that the defect held. A relaxation stops, often at its first step in the second functional, once it is predicted to gain under 4 meV more in the first or 8 meV in the second, and that gain is counted. One that runs out of steps may have up to 50 meV left. The size correction (after Kumagai and Oba) uses a static permittivity of 17 to 26 by axis.", "An electron that might trap itself beside it wasn't sought. Only the nearest neighbours are listed, so longer bonds may be left out.", "The remaining notes are on the crystal's structure and ground state.", "Without spin–orbit coupling, the gap in r²SCAN+rVV10 of a compound of Pb, Bi or Po can be far wider than the real one, as it is in PbTe and Bi₂Te₃.", "With spin–orbit coupling a gap in r²SCAN+rVV10 is usually too narrow, so it needn't be nearer the real one than the gap without."], "values": {"host_band_gap_eV": 0.58, "stable_charges": [0], "transition_levels": []}, "structure": {"cell": {"a": 7.299, "b": 14.372, "c": 7.096}, "sites": [["Ba", "8j", 0.207, 0.3647, 0], ["Zn", "4a", 0, 0, 0.25], ["Bi", "8j", 0.2088, 0.1129, 0]], "relaxed_in": "r²SCAN+rVV10", "starting_structure": "a measured one from the Crystallography Open Database"}, "ground_state": {"method": "r²SCAN+rVV10", "program": "our DFT code", "energy_above_hull_meV_per_atom": 0, "magnetic_order": "none"}, "notes_on_the_results": {"notes": ["VASP then ran DD-RSH-CAM on one of the defect's structures and on the perfect cell, with the atoms held. Those are the states that were stable in r²SCAN or might become so, and the hybrid hasn't tested any other charge. The valence-band top is the perfect cell's highest level, moved by r²SCAN's step from its k-point to the true top, and the gap of 0.6 eV is DD-RSH-CAM's by our DFT code. Spin–orbit coupling is left out, and may narrow that gap by up to about 1 eV. DD-RSH-CAM's share of exact exchange falls from 100% at short range to 8% at long range, which is the inverse of the crystal's electronic permittivity, and is half way between at 0.4 Å.", "The defect is neutral at every Fermi level, with no level found in the gap. No positive state was found to be stable in the gap. No negative state was found to be stable in the gap.", "Counting from the valence-band top, the study from r²SCAN+rVV10's energies, in HSE06's gap of 0.6 eV, has no level in the gap.", "At a charge of 0, it has 4 Bi at 3.20 Å, 4 Ba at 3.56 Å and 2 Zn at 3.55 Å, where Zn had 4 Bi at 2.85 Å, 4 Ba at 3.39 Å and 2 Zn at 3.55 Å.", "The remaining notes are on the crystal's structure and ground state.", "Spin–orbit coupling takes the ground state's density of states at the Fermi level from 0.00 to 0.07 per eV per atom."], "on_the_method": {"known_error": "This sort of defect wasn't checked systematically, but donors' levels deeper than 0.1 eV were 0.4 eV from measured ones on average, and anion vacancies' 0.2 eV."}}, "run_times": {"this_property": ["Our DFT code, r²SCAN DFPT permittivity and Born charges with their ground state (10 atoms, 120 k-points, 8×8×8 k-mesh for the density and further k-points of its own for the field's response): 2.9 min on 16 vCPUs (AMD EPYC).", "Our DFT code, RPA@r²SCAN dielectric matrix at one q-point with its ground state (10 atoms, 4 k-points, 1,553 empty bands, 150 eV screening cutoff): 1.9 min on 16 vCPUs (Intel Xeon).", "Our DFT code, DD-RSH-CAM single point (10 atoms, 48 k-points): 3.1 min on 16 vCPUs (Intel Xeon).", "Our DFT code, DD-RSH-CAM's screened stand-in single point with band energies (10 atoms, 48 k-points, bands at 2 k-points): 3.8 min on 16 vCPUs (Intel Xeon).", "Our DFT code, r²SCAN single point, 2 runs (10 atoms): 9 s (32 k-points) and 12 s (120 k-points) on 4 vCPUs (AMD EPYC).", "Our DFT code, r²SCAN single point with band energies (10 atoms, 72 k-points, bands at 80 k-points): 10 s on 16 vCPUs (AMD EPYC).", "Our DFT code, r²SCAN single point with band energies (10 atoms, 72 k-points, bands at 22 k-points): 17 s on 4 vCPUs (AMD EPYC).", "Our DFT code, HSE06 single point with band energies (10 atoms, 48 k-points, bands at 2 k-points): 96 s on 16 vCPUs (Intel Xeon).", "Our DFT code, r²SCAN single point with band energies (10 atoms, 48 k-points, bands at 4 k-points): 13 s on 4 vCPUs (Intel Xeon Platinum 8488C).", "Our DFT code, r²SCAN DFPT Γ-point phonons, permittivity and Born charges with their ground state (10 atoms, 120 k-points, 7×7×7 k-mesh for the density and further k-points of its own for the field's response): 11 s on one H100 GPU.", "pydefect, finite-size charge corrections, 11 runs: 2 to 3 s each on 4 vCPUs (Intel Xeon), summing to 27 s.", "Its runs, timed or not, include those on the perfect crystal, and the semilocal search for the defect's structures."]}}